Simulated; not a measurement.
{"material": "Hf0.5Zr0.5O2 with Ce on 6.25% of the cation sites, as a (001) film at 0% biaxial strain", "series": ["Hf0.5Zr0.5O2 with 2 X on cation sites, in a cell of 32 formula units, as a (001) film at 0% strain: the element X changes", "Fluorite oxides with 2 Ce on cation sites, in a cell of 32 formula units, as a (001) film at 0% strain: the host changes", "Hf0.5Zr0.5O2 with n Ce on cation sites, in a cell of 32 formula units, as a (001) film at 0% strain: the number n changes", "Hf0.5Zr0.5O2 with 2 Ce on cation sites, in a cell of 32 formula units, as a (001) film: the strain changes"], "method": "Plane-wave PAW DFT in our DFT code, with static nuclei, in a neutral periodic cell of 32 formula units, Hf15Zr15Ce2O64. Structures were searched with the learned potential PET-MAD, which also proposed the steps, and relaxed on r²SCAN+rVV10's forces at the k-point (¼, ¼, ¼). Values in r²SCAN, PBEsol and LDA are each relaxed again in that functional, on its own lattice, and HSE06's are single points on the r²SCAN+rVV10 structures. Energies, gaps and charges are taken on four k-points that include Γ, after a search for lower electronic states, which also tries spin in the main method, and in the others if the gap is narrow. A gap is between the last filled and the first empty level there, a defect's included. The smooth cutoff is centred at 570 eV, or 510 eV in HSE06. The film is a bulk cell with no surfaces, whose plane is held at this strain from the same composition's stress-free polar phase (positive is tensile). It can stretch and shear out of that plane. The polar phase's long axis is a, its polar and spacer layers alternate along b, and its polar axis is c. Space groups are those of the pure oxides. Each phase was tested for a plateau by relaxing its atoms further, towards 0.001 eV/Å, and then its cell if they moved, and any fall of over 0.5 meV per formula unit was kept. The cations are in one fixed quasi-random arrangement. Coordinations are Hoppe's effective ones, with their weighted bond lengths. The search for the tetragonal phase leans against forms in which Hf and Zr lose their eighth bond, and of two searches for a sevenfold phase, one that keeps it whole is preferred to one that half collapses. Each rival phase is clamped to the same plane, in the lowest of the orientations that fit it best. The polar phase has the film's named orientation, and is listed again in its own lowest one, which is the fair match for its rivals. Lattices are in the first one's axes. The orientations that are tried follow the pure phase's shape and symmetry, so with dopants or vacancies an untried one can lie lower. The other methods keep the main one's orientations, which needn't be their lowest, as the functionals differ in how far they favour a denser one. A phase that wasn't found may last in an orientation that fits less well. Two cells' levels are lined up by the mean electrostatic potential at their O atoms. There is no vibrational, surface or interface energy.", "known_errors": ["The checks against measurements give mean differences, for r²SCAN+rVV10 unless another method is named. Our marks were set beforehand. A value's is in brackets, and changes between compositions or stresses have to be within 50% of their size, with 80% going the right way.", "The polar phase's lattice constants, against measured ones of HfO2 with Ce, Y or Zr and of ZrO2: 0.6% off on 16 values (mark 1%). This met our marks.", "The HSE06 gap, against a film of Hf0.5Zr0.5O2: 6% too high on 1 value (mark 10%). This met our marks.", "The tetragonal phase's energy over the monoclinic's at 0 K, against the heats of that change in hot HfO2 and ZrO2: 28% too high on 2 values (mark 30%); the change is 98% off. This missed our marks.", "Whether the dopants with which one lab found a high remanent polarisation (Y, La, Sr, Ba, Nd, Sm and Er) favour polar over monoclinic HfO2, at 6.25%, more than those with a low one (Al, Ga, In, Mg, Co and Ni): 42 of 42 pairs go the right way. This met our marks. The order within either group wasn't tested.", "Which way HfO2's phases move with more Y, Sr, Ba, Mg or Ce, against experiment: 5 of 6 go the right way. This met our marks. The wrong one is Mg's.", "Other dopants weren't checked, nor the effects of vacancies or strain.", "VASP's r²SCAN+rVV10 differs by 6% on 23 energies (of 36 meV per formula unit on average).", "In undoped crystals, on 33 energies (of 47 meV per formula unit on average), the differences from the RPA are 6% for r²SCAN+rVV10, 33% for r²SCAN, 13% for PBEsol, 35% for LDA and 50% for HSE06.", "A doped cell's stress-free phases are searched twice, the second time harder. So a lower form may remain.", "Another quasi-random arrangement of the dopants changed 84 energies between phases by 24% on average, and 28 meV per formula unit at most."], "doubts": ["Some of these results are doubtful; see the notes after them."], "energy_over_the_polar_phase_meV_per_formula_unit": {"monoclinic (P2₁/c)": {"r²SCAN+rVV10": -19.1, "r²SCAN": -33.4, "PBEsol": -36.1, "LDA": -24.0, "HSE06": -42.3, "methods_agree_on_the_sign": "yes"}, "antipolar orthorhombic (Pbca)": {"r²SCAN+rVV10": -11.3, "r²SCAN": -7.1, "PBEsol": -8.6, "LDA": -10.8, "HSE06": -4.6, "methods_agree_on_the_sign": "yes"}, "tetragonal (P4₂/nmc)": {"r²SCAN+rVV10": 47.3, "PBEsol": 43.7, "LDA": 34.9, "HSE06": 47.8, "methods_agree_on_the_sign": "yes among these, but there is no value in r²SCAN"}, "non-polar orthorhombic (Pbcn)": {"r²SCAN+rVV10": 100.1, "r²SCAN": 62.4, "PBEsol": 96.6, "HSE06": 34.9, "methods_agree_on_the_sign": "yes among these, but there is no value in LDA"}, "best-oriented polar": {"r²SCAN+rVV10": 0.0, "r²SCAN": 0.0, "PBEsol": 0.0, "LDA": 0.0, "HSE06": 0.0, "methods_agree_on_the_sign": "too close to tell"}}, "lowest_of_these": {"r²SCAN+rVV10": "monoclinic", "r²SCAN": "monoclinic", "PBEsol": "monoclinic", "LDA": "monoclinic", "HSE06": "monoclinic"}, "changes": {"from": "Hf0.5Zr0.5O2 with Ce on 6.25% of the cation sites, stress-free", "the monoclinic (P2₁/c) phase's energy over that of the polar phase in the film's named orientation, in meV per formula unit": {"r²SCAN+rVV10": 4.8, "r²SCAN": 7.7, "PBEsol": 6.1, "LDA": 4.8, "HSE06": 10.4, "methods_agree_on_the_sign": "yes"}, "the antipolar orthorhombic (Pbca) phase's energy over that of the polar phase in the film's named orientation, in meV per formula unit": {"r²SCAN+rVV10": 1.3, "r²SCAN": 1.7, "PBEsol": 1.2, "LDA": 0.9, "HSE06": 1.9, "methods_agree_on_the_sign": "too close to tell"}, "the tetragonal (P4₂/nmc) phase's energy over that of the polar phase in the film's named orientation, in meV per formula unit": {"r²SCAN+rVV10": 5.3, "PBEsol": 6.2, "LDA": 11.3, "HSE06": 4.3, "methods_agree_on_the_sign": "yes among these, but there is no value in r²SCAN"}, "the non-polar orthorhombic (Pbcn) phase's energy over that of the polar phase in the film's named orientation, in meV per formula unit": {"r²SCAN+rVV10": 13.3, "r²SCAN": 14.8, "PBEsol": 12.2, "HSE06": 11.7, "methods_agree_on_the_sign": "yes among these, but there is no value in LDA", "note": "The other case's record lists a doubt on this."}, "the polar phase's gap, in eV": {"r²SCAN+rVV10": 0.0, "r²SCAN": -0.01, "PBEsol": -0.01, "LDA": -0.01, "HSE06": -0.01, "methods_agree_on_the_sign": "too close to tell"}, "the polar phase's last filled and first empty levels, in eV": {"HSE06": [0.0, -0.01]}}, "phases": {"polar orthorhombic (Pca2₁)": {"search": "PET-MAD relaxed 17 starts, of which 17 kept this phase, and r²SCAN+rVV10 refined 1.", "r²SCAN+rVV10": {"a_b_c_A": [5.27, 5.067, 5.092], "angles_deg": [89.6, 90.1, 90.0], "volume_per_cation_site_A3": 33.99, "by_element": {"Ce": {"coordination": 6.7, "bond_A": 2.264, "bader_charge_e": 2.41}, "Hf": {"coordination": 6.8, "bond_A": 2.135, "bader_charge_e": 2.73}, "Zr": {"coordination": 6.7, "bond_A": 2.147, "bader_charge_e": 2.69}, "O": {"coordination": 3.4, "bond_A": 2.145, "bader_charge_e": -1.35}}, "mean_anion_shifts_from_fluorite_A": {"tetragonal_along_a": 0.35, "polar_along_c": 0.279, "antipolar_along_c": 0.278}, "mean_stress_in_the_plane_GPa": 0.0, "rms_shift_from_the_pure_phase_A": 0.07}, "r²SCAN": {"a_b_c_A": [5.286, 5.078, 5.107], "angles_deg": [89.6, 90.1, 90.0]}, "PBEsol": {"a_b_c_A": [5.26, 5.061, 5.084], "angles_deg": [89.6, 90.1, 90.0]}, "LDA": {"a_b_c_A": [5.215, 5.025, 5.043], "angles_deg": [89.6, 90.1, 90.0]}, "gap_eV": {"r²SCAN+rVV10": 2.38, "r²SCAN": 2.33, "PBEsol": 2.09, "LDA": 2.15, "HSE06": 3.99}}, "monoclinic (P2₁/c)": {"search": "PET-MAD relaxed 20 starts, of which 20 kept this phase, and r²SCAN+rVV10 refined 4.", "r²SCAN+rVV10": {"a_b_c_A": [5.27, 5.067, 5.282], "angles_deg": [98.5, 90.0, 90.0], "volume_per_cation_site_A3": 34.88, "by_element": {"Ce": {"coordination": 6.7, "bond_A": 2.248, "bader_charge_e": 2.41}, "Hf": {"coordination": 6.7, "bond_A": 2.129, "bader_charge_e": 2.72}, "Zr": {"coordination": 6.7, "bond_A": 2.143, "bader_charge_e": 2.68}, "O": {"coordination": 3.4, "bond_A": 2.141, "bader_charge_e": -1.34}}, "mean_stress_in_the_plane_GPa": -0.9}, "r²SCAN": {"a_b_c_A": [5.286, 5.078, 5.317], "angles_deg": [98.6, 90.0, 90.0]}, "PBEsol": {"a_b_c_A": [5.26, 5.061, 5.296], "angles_deg": [98.8, 90.0, 90.0]}, "LDA": {"a_b_c_A": [5.215, 5.025, 5.246], "angles_deg": [98.8, 90.0, 90.0]}, "gap_eV": {"r²SCAN+rVV10": 2.55, "r²SCAN": 2.49, "PBEsol": 2.26, "LDA": 2.33, "HSE06": 4.17}, "last_filled_and_first_empty_levels'_shifts_from_the_polar_phase_eV": {"HSE06": [-0.07, 0.1]}}, "antipolar orthorhombic (Pbca)": {"search": "PET-MAD relaxed 18 starts, of which 18 kept this phase, and r²SCAN+rVV10 refined 2.", "r²SCAN+rVV10": {"a_b_c_A": [5.27, 5.067, 5.046], "volume_per_cation_site_A3": 33.68, "by_element": {"Ce": {"coordination": 6.8, "bond_A": 2.261, "bader_charge_e": 2.41}, "Hf": {"coordination": 6.9, "bond_A": 2.137, "bader_charge_e": 2.73}, "Zr": {"coordination": 6.8, "bond_A": 2.15, "bader_charge_e": 2.69}, "O": {"coordination": 3.4, "bond_A": 2.147, "bader_charge_e": -1.35}}, "mean_stress_in_the_plane_GPa": -0.5}, "r²SCAN": {"a_b_c_A": [5.286, 5.078, 5.058]}, "PBEsol": {"a_b_c_A": [5.26, 5.061, 5.04]}, "LDA": {"a_b_c_A": [5.215, 5.025, 5.003]}, "gap_eV": {"r²SCAN+rVV10": 2.54, "r²SCAN": 2.48, "PBEsol": 2.25, "LDA": 2.32, "HSE06": 4.15}, "last_filled_and_first_empty_levels'_shifts_from_the_polar_phase_eV": {"HSE06": [-0.12, 0.04]}}, "tetragonal (P4₂/nmc)": {"search": "PET-MAD relaxed 17 starts, of which 17 kept this phase, and r²SCAN+rVV10 refined 1.", "r²SCAN+rVV10": {"a_b_c_A": [5.27, 5.067, 5.086], "angles_deg": [89.9, 89.9, 90.0], "volume_per_cation_site_A3": 33.95, "by_element": {"Ce": {"coordination": 7.5, "bond_A": 2.292, "bader_charge_e": 2.42}, "Hf": {"coordination": 6.3, "bond_A": 2.134, "bader_charge_e": 2.73}, "Zr": {"coordination": 6.5, "bond_A": 2.15, "bader_charge_e": 2.69}, "O": {"coordination": 3.2, "bond_A": 2.15, "bader_charge_e": -1.35}}, "mean_stress_in_the_plane_GPa": 1.1, "rms_shift_from_the_pure_phase_A": 0.06, "share_of_Hf_and_Zr_with_eight_bonds_of_those_that_vacancies_allow": 1}, "PBEsol": {"a_b_c_A": [5.26, 5.061, 5.076], "angles_deg": [90.0, 89.9, 90.0]}, "LDA": {"a_b_c_A": [5.215, 5.025, 5.031]}, "gap_eV": {"r²SCAN+rVV10": 2.74, "PBEsol": 2.43, "LDA": 2.49, "HSE06": 4.25}, "last_filled_and_first_empty_levels'_shifts_from_the_polar_phase_eV": {"HSE06": [-0.19, 0.06]}}, "non-polar orthorhombic (Pbcn)": {"search": "PET-MAD relaxed 19 starts, of which 17 kept this phase, and r²SCAN+rVV10 refined 1.", "r²SCAN+rVV10": {"a_b_c_A": [5.27, 5.067, 5.601], "angles_deg": [90.0, 90.5, 90.0], "volume_per_cation_site_A3": 37.39, "by_element": {"Ce": {"coordination": 5.9, "bond_A": 2.246, "bader_charge_e": 2.44}, "Hf": {"coordination": 5.9, "bond_A": 2.094, "bader_charge_e": 2.74}, "Zr": {"coordination": 5.8, "bond_A": 2.106, "bader_charge_e": 2.7}, "O": {"coordination": 2.9, "bond_A": 2.106, "bader_charge_e": -1.35}}, "mean_stress_in_the_plane_GPa": 4.5}, "r²SCAN": {"a_b_c_A": [5.286, 5.078, 5.644], "angles_deg": [90.0, 90.1, 90.0]}, "PBEsol": {"a_b_c_A": [5.26, 5.061, 5.61], "angles_deg": [90.0, 90.2, 90.0]}, "gap_eV": {"r²SCAN+rVV10": 2.44, "r²SCAN": 2.42, "PBEsol": 2.2, "HSE06": 4.11}, "last_filled_and_first_empty_levels'_shifts_from_the_polar_phase_eV": {"HSE06": [-0.32, -0.21]}}, "best-oriented polar": {"search": "PET-MAD relaxed 18 starts, of which 18 kept this phase, and r²SCAN+rVV10 refined 2.", "r²SCAN+rVV10": {"a_b_c_A": [5.27, 5.067, 5.092], "angles_deg": [89.6, 90.1, 90.0], "volume_per_cation_site_A3": 33.99, "by_element": {"Ce": {"coordination": 6.7, "bond_A": 2.264, "bader_charge_e": 2.41}, "Hf": {"coordination": 6.8, "bond_A": 2.135, "bader_charge_e": 2.73}, "Zr": {"coordination": 6.7, "bond_A": 2.147, "bader_charge_e": 2.69}, "O": {"coordination": 3.4, "bond_A": 2.145, "bader_charge_e": -1.35}}, "mean_stress_in_the_plane_GPa": 0.0}, "r²SCAN": {"a_b_c_A": [5.286, 5.078, 5.107], "angles_deg": [89.6, 90.1, 90.0]}, "PBEsol": {"a_b_c_A": [5.26, 5.061, 5.084], "angles_deg": [89.6, 90.1, 90.0]}, "LDA": {"a_b_c_A": [5.215, 5.025, 5.043], "angles_deg": [89.6, 90.1, 90.0]}, "gap_eV": {"r²SCAN+rVV10": 2.38, "r²SCAN": 2.33, "PBEsol": 2.09, "LDA": 2.15, "HSE06": 3.99}, "last_filled_and_first_empty_levels'_shifts_from_the_polar_phase_eV": {"HSE06": [0.0, 0.0]}}}, "r²SCAN+rVV10_structure_of_the_polar_phase": {"cell_A": [[10.541, 0.0, 0.0], [0.0, 10.133, 0.0], [-0.012, 0.065, 10.183]], "fractional_positions": {"Ce": "0.0100 0.0010 0.0057; 0.2409 0.5027 0.2551", "Hf": "0.0154 0.0103 0.4998; 0.9823 0.2420 0.7506; 0.0138 0.5098 0.5039; 0.9835 0.7386 0.2518; 0.2663 0.2404 0.5024; 0.2670 0.7456 0.5030; 0.4855 0.2401 0.2472; 0.4844 0.2420 0.7503; 0.5162 0.5081 0.9987; 0.5162 0.5106 0.4997; 0.4864 0.7449 0.2497; 0.7334 0.0096 0.7488; 0.7635 0.2447 0.9996; 0.7657 0.2425 0.5004; 0.7646 0.7378 0.9977", "Zr": "0.9827 0.2439 0.2531; 0.0137 0.5098 0.9974; 0.9842 0.7400 0.7457; 0.2384 0.0086 0.2541; 0.2337 0.0100 0.7470; 0.2659 0.2387 0.9948; 0.2344 0.5076 0.7501; 0.2674 0.7396 0.9994; 0.5166 0.0076 0.9980; 0.5164 0.0110 0.4994; 0.4850 0.7420 0.7497; 0.7348 0.0101 0.2492; 0.7333 0.5091 0.2503; 0.7331 0.5073 0.7479; 0.7655 0.7443 0.4995", "O": "0.1368 0.1451 0.1287; 0.1167 0.1470 0.3774; 0.1315 0.1466 0.6239; 0.1199 0.1497 0.8703; 0.0611 0.4088 0.1777; 0.1756 0.4076 0.4459; 0.0617 0.4132 0.6862; 0.1844 0.4121 0.9344; 0.1268 0.6528 0.1223; 0.1145 0.6486 0.3807; 0.1347 0.6446 0.6246; 0.1163 0.6429 0.8727; 0.0722 0.9090 0.1993; 0.1865 0.9159 0.4407; 0.0644 0.9120 0.6809; 0.1884 0.9064 0.9250; 0.3867 0.1019 0.1245; 0.3684 0.1122 0.3754; 0.3843 0.1089 0.6239; 0.3678 0.1048 0.8725; 0.3208 0.3301 0.1717; 0.4243 0.3513 0.4197; 0.3155 0.3384 0.6803; 0.4337 0.3415 0.9258; 0.3922 0.6127 0.1218; 0.3726 0.6173 0.3808; 0.3839 0.6065 0.6255; 0.3670 0.6048 0.8752; 0.3185 0.8402 0.1809; 0.4328 0.8473 0.4270; 0.3174 0.8409 0.6792; 0.4358 0.8397 0.9290; 0.6327 0.1467 0.1247; 0.6167 0.1483 0.3755; 0.6345 0.1463 0.6257; 0.6148 0.1448 0.8746; 0.5640 0.4110 0.1780; 0.6798 0.4103 0.4315; 0.5640 0.4093 0.6772; 0.6809 0.4099 0.9287; 0.6354 0.6459 0.1257; 0.6161 0.6466 0.3755; 0.6330 0.6443 0.6248; 0.6161 0.6439 0.8759; 0.5708 0.9099 0.1794; 0.6833 0.9119 0.4282; 0.5667 0.9117 0.6795; 0.6865 0.9095 0.9280; 0.8772 0.1157 0.1301; 0.8659 0.1074 0.3779; 0.8838 0.1067 0.6249; 0.8584 0.1133 0.8711; 0.8133 0.3442 0.1783; 0.9292 0.3443 0.4301; 0.8155 0.3407 0.6777; 0.9322 0.3393 0.9299; 0.8816 0.6079 0.1245; 0.8665 0.6081 0.3748; 0.8823 0.6065 0.6239; 0.8636 0.6017 0.8736; 0.8252 0.8483 0.1696; 0.9329 0.8426 0.4297; 0.8154 0.8422 0.6783; 0.9308 0.8275 0.9230"}}, "notes_on_the_results": {"doubts": ["In r²SCAN, the tetragonal phase relaxed to a structure nearer to the monoclinic phase. It ended 0.09 Å rms from the pure monoclinic phase, with 0 atoms over 0.7 Å from its sites, and 12% of the way to the tetragonal phase.", "In LDA, the Pbcn phase relaxed to a structure nearer to the monoclinic phase. It ended 0.12 Å rms from the pure monoclinic phase, with 0 atoms over 0.7 Å from its sites, and 19% of the way to the tetragonal phase."]}, "run_times": ["one phase's search with PET-MAD, and its r²SCAN+rVV10 relaxations in our DFT code, 10 runs (96 atoms): 177 to 394 s each on 4 vCPUs (AMD EPYC).", "tighter r²SCAN+rVV10 relaxations of the phases in our DFT code, 7 runs (96 atoms): 69 to 165 s each on 8 vCPUs (AMD EPYC, Intel Xeon).", "one phase's r²SCAN+rVV10 relaxations in our DFT code as a clamped film, with starts and steps from PET-MAD, 6 runs (96 atoms): 205 to 499 s each on 8 vCPUs (AMD EPYC, Intel Xeon).", "r²SCAN+rVV10 single points in our DFT code, with a search for lower electronic states and Bader charges (96 atoms): 3,931 s on 8 vCPUs (Intel Xeon).", "the phases, bands and saddle relaxed again in r²SCAN, in our DFT code, with steps from PET-MAD (96 atoms): 6,096 s on 8 vCPUs (Intel Xeon).", "tighter r²SCAN relaxations of the phases in our DFT code (96 atoms): 337 s on 8 vCPUs (AMD EPYC).", "r²SCAN single points in our DFT code, with a search for lower electronic states (96 atoms): 875 s on 8 vCPUs (AMD EPYC).", "the phases, bands and saddle relaxed again in PBEsol, in our DFT code, with steps from PET-MAD (96 atoms): 2,169 s on 8 vCPUs (Intel Xeon).", "tighter PBEsol relaxations of the phases in our DFT code (96 atoms): 357 s on 8 vCPUs (AMD EPYC).", "PBEsol single points in our DFT code, with a search for lower electronic states (96 atoms): 502 s on 8 vCPUs (AMD EPYC).", "the phases, bands and saddle relaxed again in LDA, in our DFT code, with steps from PET-MAD (96 atoms): 3,922 s on 8 vCPUs (Intel Xeon).", "tighter LDA relaxations of the phases in our DFT code (96 atoms): 180 s on 8 vCPUs (AMD EPYC).", "LDA single points in our DFT code, with a search for lower electronic states (96 atoms): 1,416 s on 8 vCPUs (Intel Xeon).", "HSE06 single points in our DFT code, with a search for lower electronic states (96 atoms): 6,547 s on 16 vCPUs (AMD EPYC)."]}